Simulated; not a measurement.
{"formula": "SrNbO3", "space_group": "P4/mbm", "property": "plasma frequency and Fermi velocity", "method": {"name": "r²SCAN", "program": "The DFT code and BoltzTraP2 26.3.1", "known_error": "In our tests on 28 metals, its plasma frequencies missed the measured ones by 13% in the median and were mostly too high, most of all in the magnets Fe and FeSn, at 1.7 and 2.6 times the measured."}, "notes": ["BoltzTraP2 interpolated the bands from 164 irreducible k-points. The sums over the Fermi surface are at 300 K, without spin–orbit coupling. The plasma frequency is Drude's, unscreened. All electrons are taken to have one mean free path λ, which isn't calculated. Correlations that make electrons heavier are left out.", "The remaining notes are on the crystal's structure and ground state.", "A measured crystal that otherwise matches it is reported with a distortion to a lower symmetry, which the calculated one lacks."], "structure": {"cell": {"a": 5.678, "c": 4.06}, "sites": [["Sr", "2c", 0, 0.5, 0.5], ["Nb", "2a", 0, 0, 0], ["O", "2b", 0, 0, 0.5], ["O", "4g", 0.2189, 0.7189, 0]], "relaxed_in": "r²SCAN", "starting_structure": "a calculated one from the Alexandria database"}, "values": {"plasma_frequency_eV": 4.67, "rms_fermi_velocity_1e5_m_per_s": 6.5, "resistivity_times_mean_free_path_1e-16_ohm_m2": 14.9, "lowest_plasma_frequency_eV": 4.57, "highest_plasma_frequency_eV": 4.87, "resistivity_times_mean_free_path_along_best_axis_1e-16_ohm_m2": 13.9, "resistivity_times_mean_free_path_along_worst_axis_1e-16_ohm_m2": 15.5}, "ground_state": {"method": "r²SCAN", "program": "dft", "energy_above_hull_meV_per_atom": 0, "magnetic_order": "none"}, "notes_on_the_results": {"notes": ["The plasma frequency is 4.57 eV in the ab plane and 4.87 along c, with a root mean square of 4.67. On their own k-mesh, these sums have 0.26 states per eV and atom at the Fermi level.", "The resistivity times λ is 15.5 × 10⁻¹⁶ Ω m² in the ab plane and 13.9 along c, with a harmonic mean of 14.9."]}, "run_times": {"this_property": ["r²SCAN single point with band energies (10 atoms, 350 k-points, bands at 69 k-points): 14 s on 4 vCPUs (AMD EPYC).", "r²SCAN single point with band energies, 2 runs (10 atoms, 350 k-points): 8 s (bands at 164 k-points) and 10 s (bands at 320 k-points) on 16 vCPUs (AMD EPYC).", "BoltzTraP2, band interpolation and Boltzmann transport, 2 runs (10 atoms): 5 s (5 bands, 164 irreducible k-points) and 6 s (4 bands, 69 irreducible k-points) on 4 vCPUs (AMD EPYC).", "Together these used 6.5 vCPU-minutes."]}}